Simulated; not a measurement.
{"formula": "BaZn2Ge2", "space_group": "P4/nmm", "property": "plasma frequency and Fermi velocity", "method": {"name": "r²SCAN", "program": "The DFT code and BoltzTraP2 26.3.1", "known_error": "In our tests on 28 metals, its plasma frequencies missed the measured ones by 13% in the median and were mostly too high, most of all in the magnets Fe and FeSn, at 1.7 and 2.6 times the measured."}, "notes": ["BoltzTraP2 interpolated the bands from 4158 irreducible k-points. The sums over the Fermi surface are at 300 K, without spin–orbit coupling. The plasma frequency is Drude's, unscreened. All electrons are taken to have one mean free path λ, which isn't calculated. Correlations that make electrons heavier are left out."], "caution": "The crystal's structure or ground state is in some doubt; see the notes after the results.", "structure": {"origin_choice": 2, "cell": {"a": 4.499, "c": 10.66}, "sites": [["Ba", "2c", 0.25, 0.25, 0.2467], ["Zn", "2a", 0.75, 0.25, 0], ["Zn", "2c", 0.25, 0.25, 0.6291], ["Ge", "2b", 0.75, 0.25, 0.5], ["Ge", "2c", 0.25, 0.25, 0.8707]], "relaxed_in": "r²SCAN", "starting_structure": "a calculated one from the Alexandria database"}, "values": {"plasma_frequency_eV": 4.84, "rms_fermi_velocity_1e5_m_per_s": 8.79, "resistivity_times_mean_free_path_1e-16_ohm_m2": 20.6, "lowest_plasma_frequency_eV": 2.06, "highest_plasma_frequency_eV": 5.75, "resistivity_times_mean_free_path_along_best_axis_1e-16_ohm_m2": 15.3, "resistivity_times_mean_free_path_along_worst_axis_1e-16_ohm_m2": 65.5}, "ground_state": {"method": "r²SCAN", "program": "dft", "energy_above_hull_meV_per_atom": 9, "magnetic_order": "none"}, "notes_on_the_results": {"notes": ["The plasma frequency is 5.75 eV in the ab plane and 2.06 along c, with a root mean square of 4.84. On their own k-mesh, these sums have 0.25 states per eV and atom at the Fermi level.", "The resistivity times λ is 15.3 × 10⁻¹⁶ Ω m² in the ab plane and 65.5 along c, with a harmonic mean of 20.6.", "The remaining notes are on the crystal's structure and ground state.", "The crystal lies 9 meV per atom above another structure of this formula, one from the Materials Project in space group I4/mmm."]}, "run_times": {"this_property": ["r²SCAN single point with band energies (10 atoms, 196 k-points, bands at 50 k-points): 15 s on 4 vCPUs (AMD EPYC).", "r²SCAN single point with band energies, 11 runs (10 atoms, 196 k-points): from 10 s (bands at 105 k-points) to 42 s (bands at 2,079 k-points) on 16 vCPUs, summing to 3.9 min.", "BoltzTraP2, band interpolation and Boltzmann transport, 5 runs (10 atoms): from 9 s (5 bands, 50 irreducible k-points) to 24 s (6 bands, 1,560 irreducible k-points) on 4 vCPUs (Intel Xeon), summing to 65 s.", "BoltzTraP2, band interpolation and Boltzmann transport (10 atoms, 6 bands, 4,158 irreducible k-points): 96 s on 32 vCPUs (AMD EPYC).", "Together these used 2.0 vCPU-hours."]}}